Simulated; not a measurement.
{"material": "ScPd on ZnSe(110)", "family": "metallic compounds on III–V and II–VI semiconductors", "design": {"semiconductor": "ZnSe", "face": "(110)", "contact": "ScPd"}, "name": "ScPd on ZnSe(110)", "semiconductor": "ZnSe", "semiconductor_face": "(110)", "contact": "ScPd", "contact_structure": "relaxed from COD 1523179", "contact_space_group": "Pm-3m", "spin": "none, so any magnetic order is left out", "terminating_element": null, "segregated_element": null, "method": "Periodic cells of alternating semiconductor and contact, each with two interfaces and its own orientation of the contact, which takes the strain. The learned potential PET-MAD chose each cell's endings and arrangement. Our DFT code then relaxed all but the semiconductor's middle in r²SCAN (PAW, 480 eV). A barrier joins r²SCAN's Fermi level to the bulk's HSE06 band edges through the electrostatic potential in that middle, with spin–orbit coupling in the valence edge. It and the interface energy are means of the cell's two interfaces. The interface energy is against the bulk semiconductor and the strained contact, whose strain energy is the learned potential's, at the chemical potentials given, and against the pure element for any added atoms. A relaxation has settled once its forces are under 0.12 eV/Å and the next step promises under 0.03 eV, or once they are under 0.35 eV/Å and two steps have gained under 0.03 eV.", "check_against_measurements": {"summary": "This method failed its comparison with measurements on such contacts. Against 47 published barriers of cleanly laid contacts on III–V crystals, nearly all pure metals and two on an antimony-covered face, it was 0.30 eV off (root mean square), and 0.19 eV too low on average. The difference between two contacts on one crystal was 0.22 eV off, which is worse than the 0.17 eV of predicting none, though the difference between two semiconductors under one metal did beat that. These compounds, the ordered alloys and interface energies are unchecked. So these values are this method's, and aren't known to be a real contact's.", "properties": {}}, "notes": ["every interface is clean and at 0 K; the search lets the outer 3 to 4 Å of each crystal mix, which for a reactive metal can take up most or all of the contact, as that may be only 11 Å thick", "the search is short and can miss the lowest arrangement, and the barriers have no image lowering or band bending", "the k-mesh is shifted to leave out the zone's centre, so states at a band's very edge aren't sampled; a negative barrier means that the Fermi level lies in the band, and its size is rough", "VASP supplied the band edges' small steps from the k-mesh to the true extrema, and the spin–orbit shift", "the comparison with measurements above has no II–VI crystal; in a separate one, electron barriers on ZnS, ZnTe and CdTe were nearly 0.4 eV too low"], "caution": "Some of these results are doubtful; see the notes after them.", "electron_barrier_eV": 0.64, "hole_barrier_eV": 1.65, "hse06_band_gap_eV": 2.29, "interface_energy_J_per_m2": -0.54, "values_are": "means over the cells", "cells_without_a_result": 0, "barrier_standard_error_eV": 0.21, "barrier_standard_error_is": "from the difference between a cell's two interfaces", "chemical_potentials_against_the_elements_eV": {"Zn": -0.85, "Se": -0.85, "Sc": -0.93, "Pd": -0.93}, "cells": [{"contact_face": "(100)", "contact_strains_percent": [5.4, -0.6], "area_angstrom2": 68.1, "formula": "Pd24Sc28Se42Zn34", "electron_barrier_eV": 0.7, "hole_barrier_eV": 1.59, "interface_energy_J_per_m2": -0.68, "rough_electron_barriers_at_the_semiconductors_upper_and_lower_faces_from_the_field_in_its_middle_eV": [1.04, 0.36], "k_mesh": [4, 4, 1], "largest_force_eV_per_angstrom": 0.073, "relaxation_settled": true, "thickest_mixed_layer_angstrom": 2.1, "contact_atoms": 52, "contact_atoms_over_3.6_angstrom_from_the_semiconductors": 27, "structure_from_the_learned_potential": {"lattice_angstrom": [[4.007, 5.667, 0.0], [-8.015, 5.667, 0.0], [2.049, -2.974, 40.235]], "species": ["Sc", "Sc", "Sc", "Sc", "Sc", "Sc", "Pd", "Pd", "Pd", "Pd", "Pd", "Pd", "Se", "Sc", "Sc", "Sc", "Sc", "Sc", "Sc", "Se", "Se", "Se", "Se", "Se", "Se", "Zn", "Zn", "Zn", "Zn", "Zn", "Zn", "Se", "Se", "Se", "Se", "Se", "Se", "Zn", "Zn", "Zn", "Se", "Se", "Se", "Zn", "Zn", "Zn", "Se", "Se", "Se", "Zn", "Zn", "Zn", "Se", "Se", "Se", "Zn", "Zn", "Zn", "Se", "Se", "Se", "Zn", "Zn", "Zn", "Se", "Se", "Se", "Zn", "Zn", "Zn", "Se", "Se", "Se", "Zn", "Zn", "Zn", "Se", "Se", "Se", "Zn", "Zn", "Zn", "Zn", "Zn", "Zn", "Se", "Se", "Se", "Se", "Se", "Sc", "Se", "Se", "Sc", "Sc", "Sc", "Zn", "Se", "Pd", "Pd", "Pd", "Pd", "Pd", "Pd", "Sc", "Sc", "Sc", "Sc", "Sc", "Sc", "Pd", "Pd", "Pd", "Pd", "Pd", "Pd", "Sc", "Sc", "Sc", "Sc", "Sc", "Sc", "Pd", "Pd", "Pd", "Pd", "Pd", "Pd"], "cartesian_positions_angstrom": [[1.491, 3.604, -16.872], [-1.453, 5.272, -16.871], [-3.978, 7.294, -16.83], [-1.978, 10.118, -16.789], [3.411, 6.289, -16.373], [-3.374, 2.608, -16.338], [0.448, 5.814, -15.279], [-4.107, 9.316, -15.312], [-3.855, 5.257, -15.331], [-0.395, 3.07, -15.25], [-6.102, 7.08, -14.799], [-1.856, 7.483, -14.786], [2.015, 7.274, -13.836], [-1.972, 10.12, -13.694], [-1.867, 4.602, -13.691], [1.907, 4.317, -13.692], [-3.98, 7.289, -13.144], [0.299, 1.615, -12.497], [-0.247, 7.274, -12.453], [-3.954, 4.348, -11.988], [-4.014, 10.117, -11.998], [0.014, 4.365, -11.825], [-6.028, 7.124, -10.195], [-1.974, 7.135, -10.19], [1.998, 7.165, -10.132], [-3.999, 5.695, -9.918], [-4.05, 11.335, -9.829], [0.05, 5.704, -9.744], [-6.015, 8.438, -8.057], [-1.982, 8.462, -8.053], [-2.024, 2.792, -8.034], [-4.01, 4.243, -8.006], [-4.006, 9.852, -7.975], [-0.0, 4.181, -7.935], [-2.004, 7.084, -6.011], [-6.011, 7.084, -6.011], [-2.004, 1.417, -6.011], [-4.007, 5.667, -6.011], [-8.014, 5.667, -6.011], [0.0, 5.667, -6.011], [-4.007, 4.25, -4.007], [-4.007, 9.918, -4.007], [0.0, 4.25, -4.007], [-2.004, 8.501, -4.007], [-6.011, 8.501, -4.007], [-2.004, 2.834, -4.007], [-2.004, 7.084, -2.004], [-6.011, 7.084, -2.004], [-2.004, 1.417, -2.004], [-4.007, 5.667, -2.004], [-8.014, 5.667, -2.004], [0.0, 5.667, -2.004], [-4.007, 4.25, 0.0], [-4.007, 9.918, 0.0], [0.0, 4.25, 0.0], [-2.004, 8.501, 0.0], [-6.011, 8.501, 0.0], [-2.004, 2.834, 0.0], [-2.004, 7.084, 2.004], [-6.011, 7.084, 2.004], [-2.004, 1.417, 2.004], [-4.007, 5.667, 2.004], [-8.014, 5.667, 2.004], [0.0, 5.667, 2.004], [-4.007, 4.25, 4.007], [-4.007, 9.918, 4.007], [0.0, 4.25, 4.007], [-2.004, 8.501, 4.007], [-6.011, 8.501, 4.007], [-2.004, 2.834, 4.007], [-2.004, 7.084, 6.011], [-6.011, 7.084, 6.011], [-2.004, 1.417, 6.011], [-4.007, 5.667, 6.011], [-8.014, 5.667, 6.011], [0.0, 5.667, 6.011], [-4.003, 4.113, 7.902], [-4.003, 9.935, 8.014], [-0.001, 4.304, 8.077], [-6.016, 8.55, 8.003], [-2.066, 8.454, 8.051], [-1.923, 2.769, 8.041], [-3.961, 5.624, 9.688], [3.927, 5.762, 9.933], [0.057, 5.847, 10.011], [-5.962, 7.093, 10.04], [2.04, 7.225, 10.103], [-2.101, 7.158, 10.141], [-3.901, 9.932, 11.992], [-3.941, 4.632, 12.064], [-4.237, 7.3, 12.019], [0.065, 4.903, 12.315], [-1.613, 1.804, 13.419], [2.269, 4.889, 13.787], [-5.933, 4.314, 13.801], [-1.966, 4.371, 13.817], [-0.056, 7.021, 14.063], [-5.891, 7.144, 14.18], [-2.112, 6.841, 15.594], [-4.519, 8.794, 15.528], [-4.133, 3.586, 15.673], [-7.366, 5.633, 15.684], [0.274, 4.949, 15.784], [-1.654, 1.875, 15.883], [-4.582, 6.196, 16.666], [0.789, 2.467, 16.826], [-2.518, 9.131, 17.15], [-1.968, 4.359, 17.143], [0.039, 7.118, 17.209], [2.67, 5.153, 17.285], [-1.524, 1.998, 18.738], [-6.88, 5.871, 18.662], [-4.243, 3.889, 18.754], [0.346, 4.711, 18.804], [-4.957, 8.389, 18.628], [-2.368, 6.686, 18.693], [2.795, 5.288, 20.438], [-2.655, 9.034, 20.358], [0.068, 7.148, 20.275], [0.792, 2.433, 20.242], [-4.638, 6.181, 20.217], [-1.938, 4.327, 20.328], [-1.683, 1.935, 21.8], [-6.939, 5.555, 22.009], [-4.365, 3.794, 21.904], [0.492, 4.811, 21.925], [-4.919, 8.721, 22.006], [-2.203, 6.758, 21.821]]}, "structure_relaxed_in_r2scan": {"lattice_angstrom": [[4.007, 5.667, 0.0], [-8.015, 5.667, 0.0], [2.059, -2.98, 40.239]], "species": ["Sc", "Sc", "Sc", "Sc", "Sc", "Sc", "Pd", "Pd", "Pd", "Pd", "Pd", "Pd", "Se", "Sc", "Sc", "Sc", "Sc", "Sc", "Sc", "Se", "Se", "Se", "Se", "Se", "Se", "Zn", "Zn", "Zn", "Zn", "Zn", "Zn", "Se", "Se", "Se", "Se", "Se", "Se", "Zn", "Zn", "Zn", "Se", "Se", "Se", "Zn", "Zn", "Zn", "Se", "Se", "Se", "Zn", "Zn", "Zn", "Se", "Se", "Se", "Zn", "Zn", "Zn", "Se", "Se", "Se", "Zn", "Zn", "Zn", "Se", "Se", "Se", "Zn", "Zn", "Zn", "Se", "Se", "Se", "Zn", "Zn", "Zn", "Se", "Se", "Se", "Zn", "Zn", "Zn", "Zn", "Zn", "Zn", "Se", "Se", "Se", "Se", "Se", "Sc", "Se", "Se", "Sc", "Sc", "Sc", "Zn", "Se", "Pd", "Pd", "Pd", "Pd", "Pd", "Pd", "Sc", "Sc", "Sc", "Sc", "Sc", "Sc", "Pd", "Pd", "Pd", "Pd", "Pd", "Pd", "Sc", "Sc", "Sc", "Sc", "Sc", "Sc", "Pd", "Pd", "Pd", "Pd", "Pd", "Pd"], "cartesian_positions_angstrom": [[1.502, 3.645, -16.89], [-1.47, 5.24, -16.899], [-3.985, 7.316, -16.859], [-1.985, 10.132, -16.801], [3.418, 6.286, -16.35], [-3.406, 2.623, -16.308], [0.419, 5.835, -15.327], [-4.093, 9.294, -15.308], [-3.866, 5.295, -15.359], [-0.379, 3.065, -15.304], [-6.102, 7.129, -14.782], [-1.854, 7.448, -14.763], [2.016, 7.278, -13.806], [-1.954, 10.123, -13.734], [-1.884, 4.54, -13.741], [1.905, 4.391, -13.738], [-3.97, 7.275, -13.166], [0.332, 1.593, -12.546], [-0.284, 7.303, -12.494], [-3.955, 4.377, -11.971], [-4.01, 10.113, -12.002], [0.006, 4.368, -11.847], [-6.036, 7.119, -10.166], [-1.972, 7.128, -10.162], [1.992, 7.149, -10.104], [-4.006, 5.694, -9.917], [-4.056, 11.331, -9.84], [0.042, 5.692, -9.765], [-6.022, 8.44, -8.077], [-1.978, 8.463, -8.074], [-2.026, 2.788, -8.056], [-4.007, 4.243, -7.987], [-4.009, 9.851, -7.965], [-0.006, 4.184, -7.928], [-2.004, 7.084, -6.011], [-6.011, 7.084, -6.011], [-2.004, 1.417, -6.011], [-4.007, 5.667, -6.011], [-8.014, 5.667, -6.011], [0.0, 5.667, -6.011], [-4.007, 4.25, -4.007], [-4.007, 9.918, -4.007], [0.0, 4.25, -4.007], [-2.004, 8.501, -4.007], [-6.011, 8.501, -4.007], [-2.004, 2.834, -4.007], [-2.004, 7.084, -2.004], [-6.011, 7.084, -2.004], [-2.004, 1.417, -2.004], [-4.007, 5.667, -2.004], [-8.014, 5.667, -2.004], [0.0, 5.667, -2.004], [-4.007, 4.25, 0.0], [-4.007, 9.918, 0.0], [0.0, 4.25, 0.0], [-2.004, 8.501, 0.0], [-6.011, 8.501, 0.0], [-2.004, 2.834, 0.0], [-2.004, 7.084, 2.004], [-6.011, 7.084, 2.004], [-2.004, 1.417, 2.004], [-4.007, 5.667, 2.004], [-8.014, 5.667, 2.004], [0.0, 5.667, 2.004], [-4.007, 4.25, 4.007], [-4.007, 9.918, 4.007], [0.0, 4.25, 4.007], [-2.004, 8.501, 4.007], [-6.011, 8.501, 4.007], [-2.004, 2.834, 4.007], [-2.004, 7.084, 6.011], [-6.011, 7.084, 6.011], [-2.004, 1.417, 6.011], [-4.007, 5.667, 6.011], [-8.014, 5.667, 6.011], [0.0, 5.667, 6.011], [-4.005, 4.119, 7.897], [-4.005, 9.935, 8.0], [0.0, 4.301, 8.054], [-6.016, 8.55, 8.019], [-2.07, 8.455, 8.072], [-1.922, 2.772, 8.049], [-3.945, 5.615, 9.701], [3.925, 5.755, 9.95], [0.048, 5.84, 10.015], [-5.967, 7.081, 10.022], [2.037, 7.219, 10.086], [-2.09, 7.154, 10.127], [-3.895, 9.927, 11.969], [-3.919, 4.667, 12.088], [-4.284, 7.314, 12.043], [0.094, 4.823, 12.263], [-1.66, 1.806, 13.45], [2.286, 4.879, 13.813], [-5.956, 4.368, 13.819], [-1.916, 4.392, 13.827], [-0.079, 6.964, 14.031], [-5.88, 7.129, 14.174], [-2.068, 6.867, 15.615], [-4.543, 8.783, 15.556], [-4.154, 3.552, 15.642], [-7.39, 5.642, 15.722], [0.301, 5.0, 15.82], [-1.674, 1.856, 15.915], [-4.6, 6.189, 16.671], [0.781, 2.479, 16.829], [-2.518, 9.144, 17.149], [-1.973, 4.366, 17.13], [0.041, 7.143, 17.251], [2.679, 5.138, 17.333], [-1.503, 2.008, 18.744], [-6.89, 5.913, 18.634], [-4.232, 3.916, 18.757], [0.334, 4.682, 18.808], [-4.957, 8.328, 18.588], [-2.409, 6.684, 18.674], [2.802, 5.298, 20.456], [-2.669, 9.04, 20.341], [0.065, 7.15, 20.282], [0.812, 2.437, 20.242], [-4.651, 6.179, 20.227], [-1.937, 4.343, 20.307], [-1.701, 1.946, 21.773], [-6.921, 5.494, 22.02], [-4.402, 3.777, 21.922], [0.528, 4.801, 21.951], [-4.909, 8.779, 22.034], [-2.188, 6.811, 21.797]]}}, {"contact_face": "(110)", "contact_strains_percent": [-0.6, -0.6], "area_angstrom2": 45.4, "formula": "Pd16Sc18Se27Zn22", "electron_barrier_eV": 0.57, "hole_barrier_eV": 1.72, "interface_energy_J_per_m2": -0.41, "rough_electron_barriers_at_the_semiconductors_upper_and_lower_faces_from_the_field_in_its_middle_eV": [0.82, 0.33], "k_mesh": [6, 4, 1], "largest_force_eV_per_angstrom": 0.086, "relaxation_settled": true, "thickest_mixed_layer_angstrom": 1.1, "contact_atoms": 34, "contact_atoms_over_3.6_angstrom_from_the_semiconductors": 19, "structure_from_the_learned_potential": {"lattice_angstrom": [[0.0, 5.667, 0.0], [-8.015, 0.0, 0.0], [0.073, -0.889, 38.641]], "species": ["Sc", "Sc", "Sc", "Pd", "Pd", "Pd", "Pd", "Pd", "Pd", "Sc", "Sc", "Sc", "Se", "Se", "Sc", "Se", "Zn", "Se", "Zn", "Zn", "Zn", "Se", "Se", "Se", "Se", "Zn", "Zn", "Se", "Se", "Zn", "Zn", "Se", "Se", "Zn", "Zn", "Se", "Se", "Zn", "Zn", "Se", "Se", "Zn", "Zn", "Se", "Se", "Zn", "Zn", "Se", "Se", "Zn", "Zn", "Se", "Zn", "Se", "Zn", "Zn", "Se", "Se", "Zn", "Se", "Sc", "Sc", "Pd", "Se", "Se", "Sc", "Sc", "Sc", "Pd", "Pd", "Pd", "Sc", "Pd", "Sc", "Pd", "Sc", "Pd", "Sc", "Pd", "Sc", "Pd", "Sc", "Pd"], "cartesian_positions_angstrom": [[-1.572, 4.142, -16.55], [-6.907, 0.481, -16.566], [-4.272, 2.29, -16.557], [-4.288, 5.079, -16.451], [-1.522, 1.357, -16.45], [-6.947, 3.319, -16.402], [-0.261, 5.32, -14.457], [-5.55, 1.51, -14.378], [-3.063, 3.039, -14.359], [-2.875, 0.244, -14.237], [-0.305, 2.389, -13.972], [-5.686, 4.351, -13.92], [-7.746, 4.269, -12.165], [-3.784, 4.636, -11.995], [-4.121, 1.966, -11.862], [-2.027, 1.491, -10.13], [-0.018, 5.644, -10.152], [-5.996, 1.451, -10.051], [-3.99, 5.698, -9.692], [-1.946, 2.799, -8.027], [-6.062, 2.824, -7.998], [-0.006, 4.295, -8.086], [-3.998, 4.151, -7.926], [-6.011, 1.417, -6.011], [-2.004, 1.417, -6.011], [-4.007, 0.0, -6.011], [0.0, 0.0, -6.011], [-4.007, 4.25, -4.007], [0.0, 4.25, -4.007], [-2.004, 2.834, -4.007], [-6.011, 2.834, -4.007], [-2.004, 1.417, -2.004], [-6.011, 1.417, -2.004], [0.0, 0.0, -2.004], [-4.007, 0.0, -2.004], [0.0, 4.25, 0.0], [-4.007, 4.25, 0.0], [-6.011, 2.834, 0.0], [-2.004, 2.834, 0.0], [-6.011, 1.417, 2.004], [-2.004, 1.417, 2.004], [-4.007, 0.0, 2.004], [0.0, 0.0, 2.004], [-4.007, 4.25, 4.007], [0.0, 4.25, 4.007], [-2.004, 2.834, 4.007], [-6.011, 2.834, 4.007], [-2.004, 1.417, 6.011], [-6.011, 1.417, 6.011], [0.0, 0.0, 6.011], [-4.007, 0.0, 6.011], [-4.035, 4.222, 7.989], [-1.975, 2.963, 7.865], [-7.986, 4.297, 8.1], [-6.043, 2.796, 8.035], [-3.881, 5.665, 9.924], [-2.012, 1.561, 9.828], [-5.943, 1.301, 10.087], [-0.122, 5.701, 10.181], [-3.37, 4.458, 12.058], [-1.839, 2.243, 12.332], [-6.186, 5.793, 12.458], [-0.853, 5.321, 12.706], [-7.346, 3.141, 12.896], [-4.226, 1.634, 13.478], [-2.887, 5.262, 14.692], [-0.162, 1.347, 14.989], [-5.563, 3.293, 15.003], [-0.223, 4.211, 15.258], [-5.635, 0.339, 15.349], [-2.685, 2.508, 15.37], [-6.881, 5.148, 17.486], [-6.823, 2.321, 17.32], [-4.143, 1.412, 17.437], [-4.161, 4.271, 17.328], [-1.481, 3.346, 17.501], [-1.534, 0.467, 17.301], [-5.514, 3.297, 19.748], [-5.493, 0.475, 19.72], [-2.842, 5.197, 19.79], [-2.868, 2.364, 19.79], [-0.18, 1.415, 19.751], [-0.165, 4.24, 19.844]]}, "structure_relaxed_in_r2scan": {"lattice_angstrom": [[0.0, 5.667, 0.0], [-8.015, 0.0, 0.0], [0.075, -0.872, 38.616]], "species": ["Sc", "Sc", "Sc", "Pd", "Pd", "Pd", "Pd", "Pd", "Pd", "Sc", "Sc", "Sc", "Se", "Se", "Sc", "Se", "Zn", "Se", "Zn", "Zn", "Zn", "Se", "Se", "Se", "Se", "Zn", "Zn", "Se", "Se", "Zn", "Zn", "Se", "Se", "Zn", "Zn", "Se", "Se", "Zn", "Zn", "Se", "Se", "Zn", "Zn", "Se", "Se", "Zn", "Zn", "Se", "Se", "Zn", "Zn", "Se", "Zn", "Se", "Zn", "Zn", "Se", "Se", "Zn", "Se", "Sc", "Sc", "Pd", "Se", "Se", "Sc", "Sc", "Sc", "Pd", "Pd", "Pd", "Sc", "Pd", "Sc", "Pd", "Sc", "Pd", "Sc", "Pd", "Sc", "Pd", "Sc", "Pd"], "cartesian_positions_angstrom": [[-1.556, 4.13, -16.546], [-6.911, 0.466, -16.546], [-4.257, 2.274, -16.538], [-4.278, 5.075, -16.458], [-1.535, 1.315, -16.483], [-6.915, 3.304, -16.406], [-0.288, 5.334, -14.428], [-5.549, 1.513, -14.343], [-3.03, 2.99, -14.351], [-2.866, 0.204, -14.248], [-0.295, 2.36, -13.992], [-5.682, 4.364, -13.941], [-7.736, 4.242, -12.164], [-3.813, 4.668, -11.957], [-4.138, 2.009, -11.92], [-2.028, 1.492, -10.118], [-0.018, 5.649, -10.179], [-6.005, 1.458, -10.035], [-4.001, 5.71, -9.689], [-1.94, 2.802, -8.054], [-6.074, 2.835, -8.022], [-0.01, 4.306, -8.075], [-4.0, 4.156, -7.917], [-6.011, 1.417, -6.011], [-2.004, 1.417, -6.011], [-4.007, 0.0, -6.011], [0.0, 0.0, -6.011], [-4.007, 4.25, -4.007], [0.0, 4.25, -4.007], [-2.004, 2.834, -4.007], [-6.011, 2.834, -4.007], [-2.004, 1.417, -2.004], [-6.011, 1.417, -2.004], [0.0, 0.0, -2.004], [-4.007, 0.0, -2.004], [0.0, 4.25, 0.0], [-4.007, 4.25, 0.0], [-6.011, 2.834, 0.0], [-2.004, 2.834, 0.0], [-6.011, 1.417, 2.004], [-2.004, 1.417, 2.004], [-4.007, 0.0, 2.004], [0.0, 0.0, 2.004], [-4.007, 4.25, 4.007], [0.0, 4.25, 4.007], [-2.004, 2.834, 4.007], [-6.011, 2.834, 4.007], [-2.004, 1.417, 6.011], [-6.011, 1.417, 6.011], [0.0, 0.0, 6.011], [-4.007, 0.0, 6.011], [-4.053, 4.222, 7.968], [-1.97, 2.992, 7.874], [-7.99, 4.325, 8.112], [-6.069, 2.794, 8.065], [-3.898, 5.653, 9.927], [-2.05, 1.554, 9.794], [-5.959, 1.296, 10.084], [-0.159, 5.736, 10.27], [-3.4, 4.426, 12.02], [-1.814, 2.225, 12.318], [-6.17, 5.777, 12.496], [-0.845, 5.317, 12.736], [-7.335, 3.113, 12.929], [-4.203, 1.631, 13.433], [-2.902, 5.268, 14.7], [-0.155, 1.359, 15.008], [-5.543, 3.271, 14.999], [-0.205, 4.239, 15.231], [-5.615, 0.331, 15.333], [-2.679, 2.5, 15.347], [-6.87, 5.162, 17.479], [-6.803, 2.343, 17.322], [-4.144, 1.425, 17.452], [-4.146, 4.276, 17.318], [-1.469, 3.334, 17.471], [-1.538, 0.448, 17.292], [-5.507, 3.31, 19.744], [-5.496, 0.481, 19.745], [-2.832, 5.18, 19.755], [-2.839, 2.338, 19.802], [-0.166, 1.416, 19.734], [-0.146, 4.241, 19.806]]}}], "notes_on_the_results": {"notes": ["in cells 1 and 2 the two interfaces together are rich in the semiconductor's anions, as the search could choose among a face's endings and add atoms; a real contact with fewer to draw on could have another barrier", "the chemical potentials given are in the middle of the range that the two crystals allow; the search could add or remove atoms at those, as if from a reservoir, and the interface energy includes what that gained; had the two crystals been their only source, with pure elements left over, the same cells would give about 0.6 J/m², or less if those elements reacted in turn", "in 1 of its 2 cells the two crystals have mixed, so the interface isn't abrupt: the barrier there is that of the mixed layer found, and not of the contact's own crystal and face, and the interface energy includes the heat of that reaction, as far as this thin cell and short search let it go", "the calculated gap is 0.2 to 0.4 eV narrower than the measured one"]}, "run_times": ["structure search with the learned potential PET-MAD, 2 runs (83 to 128 atoms): 393 to 509 s each on 16 vCPUs (AMD EPYC).", "r²SCAN relaxation in our DFT code, 2 runs (83 to 128 atoms): 44 to 125 s each on 16 vCPUs (AMD EPYC).", "r²SCAN single point in our DFT code (128 atoms): 1,018 s on 16 vCPUs (AMD EPYC).", "r²SCAN single point in our DFT code (83 atoms): 148 s on 16 vCPUs (AMD EPYC)."]}